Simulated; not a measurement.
{"formula": "K2PdSe10", "space_group": "Pbam", "property": "relaxed structure and ground state", "method": {"name": "vdW-DF2", "program": "VASP 6.6.1", "in_general": "The crystal is relaxed with density functional theory in VASP, a plane-wave PAW code, using vdW-DF2, a nonlocal van der Waals functional, with spin. DFT starts from a learned potential's guess (PET-MAD or PET-OMat) where that lies near the starting structure, and from the starting structure too where the guess goes far. A few collinear magnetic orders are tried wherever a moment survives, and the relaxation keeps the starting symmetry unless such an order lowers it. All this is at 0 K, for perfectly ordered crystals, without zero-point energy, spin–orbit coupling or a Hubbard U. VASP gives the energies, forces and stresses, and our own optimiser moves the atoms and the cell, with the stress corrected for the finite cutoff."}, "values": {"volume_Å3_per_atom": 32.87, "density_g_per_cm3": 3.79, "formation_energy_eV_per_atom": -0.404, "band_gap_eV": 0.67, "least_direct_gap_eV": 0.67, "magnetic_order": "none"}, "structure": {"cell": {"a": 8.662, "b": 17.099, "c": 11.542}, "sites": [["K", "4g", 0.2188, 0.1185, 0], ["K", "4h", 0.2496, 0.3894, 0.5], ["Pd", "4e", 0, 0, 0.2508], ["Se", "4g", 0.136, 0.4037, 0], ["Se", "4h", 0.184, 0.1813, 0.5], ["Se", "8i", 0.034, 0.8528, 0.2296], ["Se", "8i", 0.1497, 0.6509, 0.3325], ["Se", "8i", 0.2025, 0.3202, 0.1661], ["Se", "8i", 0.2083, 0.5166, 0.2714]], "relaxed_in": "vdW-DF2", "starting_structure": "a measured one from the Crystallography Open Database", "before_relaxation": {"space_group": "Pbam", "cell": {"a": 8.293, "b": 16.432, "c": 10.987}, "sites": [["K", "4g", 0.2224, 0.1256, 0], ["K", "4h", 0.2329, 0.3881, 0.5], ["Pd", "4e", 0, 0, 0.2515], ["Se", "4g", 0.1464, 0.4106, 0], ["Se", "4h", 0.1729, 0.1763, 0.5], ["Se", "8i", 0.0353, 0.8535, 0.2322], ["Se", "8i", 0.1555, 0.6524, 0.3329], ["Se", "8i", 0.1992, 0.3249, 0.1666], ["Se", "8i", 0.2083, 0.5175, 0.2692]]}}, "measured": ["The calculation began from the structure of COD 8107492 (Kim, Zeitschrift für Kristallographie - New Crystal Structures, 2023, doi:10.1515/ncrs-2023-0081)."], "notes_on_the_results": {"notes": ["Relaxed K₂PdSe₁₀: space group Pbam, 52 atoms in the primitive cell, 32.87 Å³ per atom, 3.79 g/cm³", "Neighbours: K1 and K2 have 10 Se at 3.44 to 4.05 Å and 2 Pd at 4.01 to 4.07 Å [2 more Se at 4.60 to 4.72 Å]. Pd has 4 Se at 2.55 Å [PdSe₄ square]. Se1, Se2, Se4 and Se5 have 2 Se at 2.46 to 2.47 Å (102 to 109° apart) and 2 K at 3.60 to 4.05 Å. Se3 and Se6 have 1 Se at 2.46 Å, 1 Pd at 2.55 Å (Se–Se–Pd 110 to 111°) and 2 K at 3.44 to 3.69 Å.", "DFT ends in this structure both from the starting structure and from a learned potential's guess.", "Formation energy: −0.404 eV per atom, from bcc K (space group Im-3m), fcc Pd (space group Fm-3m, ferromagnetic in vdW-DF2, unlike the real metal) and trigonal Se (space group P3_121).", "Magnetism: no moments survive from a start with parallel spins.", "Band gap (vdW-DF2): 0.67 eV, direct, at Γ."]}, "run_times": {"this_calculation": ["The learned potential PET-MAD, first guess at the structure, which DFT may not use (52 atoms): 24 s on 4 vCPUs (AMD EPYC).", "VASP, vdW-DF2 single point, 5 runs (52 atoms): from 6.6 min (4 k-points, spin-polarised, light settings) to 27 min (18 k-points) on 32 vCPUs, summing to 86 min.", "The learned potential PET-OMat, finite-difference Hessian to precondition DFT's relaxation, 2 runs (52 atoms): 18 to 20 s each on 4 vCPUs (AMD EPYC).", "VASP, vdW-DF2 relaxation, 2 runs (52 atoms): 34 min (4 k-points, 7 steps) and 49 min (8 k-points, 6 steps) on 32 vCPUs (AMD EPYC).", "VASP, vdW-DF2 single point with band energies (52 atoms, 18 k-points, bands at 40 k-points): 39 min on 32 vCPUs (Intel Xeon).", "Together these used 111 vCPU-hours."]}}